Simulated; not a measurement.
{"formula": "Zr7Ag", "space_group": "Fm-3m", "property": "Bader charges", "method": {"name": "r²SCAN, with Bader's analysis of an all-electron density by linearised augmented plane waves (LAPW), on the structure that was relaxed by PAW", "program": "The DFT code, after a first analysis in the DFT code", "known_error": "LAPW is used since a first analysis by PAW showed a very flat density between the atoms. There a small change of the density can create, remove or multiply the electrons outside the atoms, and the DFT code warns that even a small error or strain can change an atom's charge by over 1 e. We give no figure for LAPW's own error, and these values are for one functional, one volume and one k-mesh, and for its default basis. A larger basis can still change or remove a faint maximum."}, "notes": ["Sites are numbered by element in the order of the structure's list, and are given only where an element's atoms differ by 0.05 e or more.", "A Bader charge is not an oxidation state: in a salt it's usually smaller, and in an alloy it also counts how the atoms share the space.", "Our own script averages the atoms' charges, and gives any maximum of the density on a bond between two like atoms of a non-metal or metalloid to those atoms.", "Electrons between the atoms, as in an electride, count as an atom's unless the density has a maximum there."], "structure": {"cell": {"a": 8.95}, "sites": [["Zr", "4a", 0, 0, 0], ["Zr", "24d", 0, 0.25, 0.25], ["Ag", "4b", 0.5, 0.5, 0.5]], "relaxed_in": "r²SCAN", "starting_structure": "a calculated one from the Alexandria database"}, "values": {"mean_charges_e": {"Zr": 0.2, "Ag": -1.34}, "charges_of_unlike_sites_e": {"Zr1": -0.06, "Zr2": 0.25}, "mean_basin_volumes_Å3": {"Zr": 21.9, "Ag": 25.6}, "electrons_outside_the_atoms_per_formula_unit": 0.08}, "ground_state": {"method": "r²SCAN", "program": "dft", "energy_above_hull_meV_per_atom": 142, "magnetic_order": "none"}, "notes_on_the_results": {"notes": ["The density has maxima away from the nuclei, whose 0.08 electrons per formula unit belong to no atom.", "Those maxima are faint: on the way to a nearby nucleus the density falls by at most 0.012%. The charges of a formula unit's atoms add up to the electrons outside the atoms, and so depend on them too.", "A run by PAW on the same build, with a cutoff of 700 eV, has 0.07 electrons per formula unit outside the atoms, and the same charges within 0.01 e."]}, "run_times": {"this_property": ["r²SCAN single point with Bader charges (8 atoms, 8×8×8 k-mesh): 34 s on 4 vCPUs (Intel Xeon).", "r²SCAN all-electron LAPW single point with Bader charges (8 atoms, 8×8×8 k-mesh): 1.8 min on 4 vCPUs (Intel Xeon).", "r²SCAN single point with Bader charges (8 atoms, 8×8×8 k-mesh, 700 eV cutoff): 16 s on 4 vCPUs (Intel Xeon).", "Together these used 10 vCPU-minutes."]}}